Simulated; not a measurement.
{"formula": "La3P2S", "space_group": "Immm", "property": "orbital make-up of the electronic states", "method": {"name": "r²SCAN+rVV10, with Löwdin's projections of the states", "program": "our DFT code", "known_error": "In our tests on 61 crystals, our DFT code and VASP agreed within 0.05 eV on a centre and 1 point on a share nine times in ten, but another choice of orbitals often changes a share by 10 to 60% of itself, and typically moves a centre by 0.1 eV, or by 0.3 for an early metal's d and 0.7 for a metal's p."}, "notes": ["Our DFT code projects the states on free atoms' orbitals, made orthogonal by Löwdin's method, and our own script averages over energy, so counts and shares are approximate.", "A shell's centre is the mean energy of the middle 80% of its filled states, over all its element's atoms, and its marks are the means around their 10% and 90% points. Its count includes its share of the bonds, so a formally empty shell has one too.", "Energies are from the Fermi level, and states are counted down to −12 eV, or −17 for La 5d, P 3p and S 3p. A shell may have gaps between its marks, so its centre is a mean and needn't be a level. Weight in a distant band can pull a mark far out, and the centre too.", "Densities of states are of both spins, and are converged to about 5%, except beside narrow peaks and in dips. Those at the Fermi level are averaged over about 0.1 eV, so beside a steep edge they take in its tail.", "The rest of the states lies in shells that aren't named, such as most elements' outer s, or in no orbital, as between the atoms. Most metals' empty p shells aren't projected on, so their neighbours' counts and shares take in part of that weight.", "The d shell of La is wide enough to take in part of the neighbours' states, so its weight in the filled states and at the Fermi level can be too high.", "The f shell of La is empty in the free atom, so its count is mixed in from other states, and its weight in the filled states and at the Fermi level depends much on the projection."], "values": {"filled_shells": {"La 5d": {"electrons_per_atom": 1.9, "centre_eV": null, "lower_mark_eV": null, "upper_mark_eV": -0.8}, "La 4f": {"electrons_per_atom": 0.2, "centre_eV": -2.34, "lower_mark_eV": -5.3, "upper_mark_eV": -0.6}, "P 3p": {"electrons_per_atom": 3.8, "centre_eV": -2.46, "lower_mark_eV": -3.3, "upper_mark_eV": -1.8}, "S 3p": {"electrons_per_atom": 4.6, "centre_eV": -4.24, "lower_mark_eV": -4.7, "upper_mark_eV": -3.2}}, "states_at_the_fermi_level_per_eV_per_atom": 0.28, "mean_states_per_eV_per_atom_in_ranges_from_the_fermi_level": {"−1.5 to 0 eV": 0.11, "−0.3 to 0 eV": 0.25, "0 to 0.3 eV": 0.33, "0 to 1.5 eV": 0.59}, "shares_at_the_fermi_level_percent": {"La 5d": 74, "La 4f": 11, "P 3p": 8, "S 3p": 2, "the rest": 4}, "states_at_the_fermi_level_per_eV_per_atom_of_its_element": {"La 5d": 0.42, "La 4f": 0.064, "P 3p": 0.071, "S 3p": 0.039}}, "structure": {"cell": {"a": 4.236, "b": 5.984, "c": 12.703}, "sites": [["La", "2a", 0, 0, 0], ["La", "4i", 0, 0, 0.3305], ["P", "4j", 0.5, 0, 0.1662], ["S", "2d", 0.5, 0, 0.5]], "relaxed_in": "r²SCAN+rVV10", "starting_structure": "a calculated one from the Alexandria database"}, "ground_state": {"method": "r²SCAN+rVV10", "program": "our DFT code", "energy_above_hull_meV_per_atom": 0, "magnetic_order": "none"}, "notes_on_the_results": {"notes": ["Part of La 5d lies far down, among the s bands, which pull its lower mark down to −8.7 eV, and can pull its centre too, which comes out at −3.18 eV, so neither is given as a value.", "Within 1.5 eV of the Fermi level the density of states, per eV and atom and averaged over about 0.1 eV, is highest (0.99) at the upper end of that range. Unaveraged, it is under 0.002, as in a gap or a very light band, from about −1.39 to −1.14 eV."]}, "run_times": {"this_property": ["Our DFT code, r²SCAN+rVV10 single point with density of states (6 atoms, 9×9×9 k-mesh, 16×16×16 k-mesh for the density of states): 30 s on 16 vCPUs (AMD EPYC)."]}}